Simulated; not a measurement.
{"formula": "Na3Sr3AlP4", "space_group": "P6_3mc", "property": "refractive index and optical absorption", "method": {"name": "r²SCAN+rVV10 by independent particles, moved to HSE06's gap, without excitons, local fields, phonons or spin–orbit coupling", "program": "dft", "known_error": "In our tests on 54 crystals with direct gaps over 1.2 eV, it missed the refractive index measured below the gap by 3% on average, while Abbe numbers were about a quarter too high, and absorption near the edge was often only half the measured."}, "notes": ["The onsets share the error of HSE06's gap. In our tests on 150 semiconductors to which it gave 1 to 4 eV, HSE06 missed the measured gap by 0.3 eV on average, and was up to about 1 eV too narrow in ionic ones.", "The remaining notes are on the crystal's structure and ground state.", "The gap in r²SCAN+rVV10 is typically 20 to 30% too narrow, by our tests."], "caution": "Some of these results are doubtful; see the notes after them.", "structure": {"cell": {"a": 9.349, "c": 7.361}, "sites": [["Na", "6c", 0.1335, 0.8665, 0], ["Sr", "6c", 0.4757, 0.5243, 0.3325], ["Al", "2b", "1/3", "2/3", 0.7105], ["P", "2b", "1/3", "2/3", 0.0441], ["P", "6c", 0.1913, 0.8087, 0.6144]], "relaxed_in": "r²SCAN+rVV10", "starting_structure": "a calculated one from the Materials Project"}, "values": {"refractive_index_at_long_wavelengths": 2.56, "electronic_permittivity": 6.53, "refractive_index_at_589_nm": 2.91, "birefringence_at_long_wavelengths": 0.011, "birefringence_at_589_nm": 0.004, "abbe_number": null, "onset_of_direct_absorption_at_1_per_μm_eV": 1.99, "onset_above_band_gap_eV": 0.21, "onset_of_direct_absorption_at_10_per_μm_eV": 2.85, "direct_absorption_at_589_nm_per_μm": 1.9, "efficiency_of_an_ideal_solar_cell_0.5_μm_thick_by_direct_absorption_percent": 21.3}, "ground_state": {"method": "r²SCAN+rVV10", "program": "dft", "energy_above_hull_meV_per_atom": 0, "magnetic_order": "none"}, "notes_on_the_results": {"notes": ["Every transition is moved up by 0.38 eV, which makes the least direct gap 1.79 eV, as in HSE06. That is also its band gap.", "The transition across r²SCAN+rVV10's least direct gap, at Γ, is weak: its Kane energy 2|p|²/m is 0.88 eV, as a mean over polarisations (0.00 across c and 2.6 along c). The first transition at that point whose mean Kane energy is 1 eV or more lies 0.22 eV higher.", "Some polarisation reaches 1 per μm at 1.82 eV, and at 2.05 eV all of them do, a spread of 0.23 eV. By axis, it is first reached at 2.05 eV across c and 1.82 eV along c.", "Up to 9 eV, the mean ε₂, smoothed by 0.1 eV, has a peak of 11 at 4.4 eV.", "Light of 589 nm lies above the direct gap, so the index there is the real part of a complex one, which we haven't tested and which can change fast with the wavelength. The mean index rises by 0.2948 from 656 to 486 nm, for an Abbe number of 6.5, which doesn't count, since the crystal absorbs at or near those wavelengths.", "Sunlight (AM1.5G) offers 20.0 mA/cm² above the band gap of 1.79 eV, of which a film 500 nm thick on a mirror, with no reflection at its front, absorbs 15.6. With only the radiative loss of a perfect absorber with that gap, a film's efficiency would be 21.3%."]}, "run_times": {"this_property": ["HSE06 single point with band energies (22 atoms, 36 k-points, bands at 2 k-points): 84 s on 32 vCPUs (Intel Xeon).", "r²SCAN+rVV10 single point with independent-particle optics (22 atoms, 36 k-points, 211 bands, k·p interpolation between the k-points): 2.6 min on 4 vCPUs (Intel Xeon).", "r²SCAN+rVV10 single point with independent-particle optics (22 atoms, 36 k-points, 1 k-point for the optics, 63 empty bands): 44 s on 4 vCPUs (AMD EPYC).", "Together these used 58 vCPU-minutes."]}}